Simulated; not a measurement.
{"formula": "LaSc(BO3)2", "space_group": "R-3", "property": "relaxed structure and formation energy", "method": {"name": "r²SCAN", "program": "dft", "known_error": "On oxides and halides in our tests, it missed measured formation enthalpies by 0.07 eV per atom and volumes by 1% on average. Its competing phases and elements may have used one too. Put on one zero, their energies agreed within 0.13 meV per atom in nine of ten, but about one magnetic run in fifty ended in another state."}, "notes": ["A learned potential took the relaxation's first steps, and DFT finished it. No distortion of lower symmetry was looked for, except any that an order of spins or orbitals brings, so the crystal may be unstable against one.", "The hull is built from a list of measured and predicted phases of these elements, in the same method. Most of those were relaxed by a learned potential and then loosely by DFT, which in a few left the potential's cell as it was.", "In our tests the cohesive energies of 22 transition metals missed by 0.4 eV per atom on average, and a compound carries its elements' errors in proportion.", "Our list of phases has no other structure of this formula, so none was compared.", "The gap in r²SCAN is typically 20 to 30% too narrow, by our tests."], "values": {"formation_energy_eV_per_atom": -3.296, "energy_above_hull_meV_per_atom": 16, "cohesive_energy_eV_per_atom": 7.03, "band_gap_eV": 5.24, "gap_is_direct": false, "least_direct_gap_eV": 5.32, "density_g_per_cm3": 4.24, "volume_Å3_per_atom": 11.82, "magnetic_order": "none", "dimensions_of_bonding": 3, "is_polar": false, "nearest_neighbours_Å": {"B–O": 1.38, "Sc–O": 2.11, "La–O": 2.47}, "neighbours": {"La": "6 O at 2.47 Å [LaO₆ octahedron]", "Sc": "6 O at 2.11 Å [ScO₆ octahedron]", "B": "3 O at 1.38 Å", "O": "1 B at 1.38 Å, 1 Sc at 2.11 Å (B–O–Sc 126°) and 1 La at 2.47 Å"}, "shortest_distances_of_other_pairs_Å": {"La–Sc": 3.98}, "lowest_mixture_of_other_formulas": [{"formula": "LaSc3(BO3)4", "space_group": "R32", "share_of_atoms": 0.667, "formation_energy_eV_per_atom": -3.296, "structure_is_from": "the Materials Project"}, {"formula": "LaBO3", "space_group": "Pnma", "share_of_atoms": 0.333, "formation_energy_eV_per_atom": -3.343, "structure_is_from": "the Materials Project"}], "energy_above_that_mixture_meV_per_atom": 16}, "structure": {"cell": {"a": 4.978, "c": 16.524}, "sites": [["La", "3a", 0, 0, 0], ["Sc", "3b", 0, 0, 0.5], ["B", "6c", 0, 0, 0.2413], ["O", "18f", 0.0379, 0.4145, 0.9101]], "relaxed_in": "r²SCAN", "before_relaxation": {"source": "a calculated one, made by putting other elements into a structure from the Materials Project or the Crystallography Open Database and relaxing it with the learned potential PET-OMat", "space_group": "R-3", "cell": {"a": 5.006, "c": 16.664}, "sites": [["La", "3a", 0, 0, 0], ["Sc", "3b", 0, 0, 0.5], ["B", "6c", 0, 0, 0.2414], ["O", "18f", 0.0384, 0.4122, 0.9103]]}}, "notes_on_the_results": {"notes": ["Through its 6 O, La shares corners with 6 Sc and 6 B. Through its 6 O, Sc shares corners with 6 La and 6 B. Through its 3 O, B shares corners with 3 La and 3 Sc.", "The formation energy is relative to double hcp La, hcp Sc (ferromagnetic in r²SCAN, unlike the real metal; the moments lower that metal by about 40 meV per Sc atom), α-rhombohedral B and O₂ molecules.", "The relaxed crystal is itself among the listed phases, one built by analogy with a form of TmScB₂O₆.", "No moments survive from a start with parallel spins.", "The band gap is indirect, from the zone-boundary point k = (0, 0.5, 1) to the zone-boundary point k = (0.5, 0, 0.5). The least direct gap lies at the zone-boundary point k = (0, 0.5, 1). Here k is in the reciprocal axes of the conventional cell."]}, "run_times": {"relaxation_and_ground_state": ["The learned potential PET-MAD, first guess at the structure, which DFT may not use (10 atoms): 13 s on 4 vCPUs (AMD EPYC).", "r²SCAN single point, 2 runs (10 atoms): 5 s (81 k-points, spin-polarised) and 11 s (400 k-points) on 4 vCPUs.", "r²SCAN relaxation (10 atoms, 81 k-points, 6 steps): 10 s on 4 vCPUs (Intel Xeon Platinum 8488C).", "r²SCAN single point with band energies, 2 runs (10 atoms, 81 k-points): 9 s (bands at 64 k-points) and 17 s (bands at 138 k-points) on 4 vCPUs.", "Together these used 4.3 vCPU-minutes."]}}